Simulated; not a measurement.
{"formula": "Ca8Bi5At", "space_group": "I-4", "property": "orbital make-up of the electronic states", "method": {"name": "r²SCAN+rVV10, with Löwdin's projections of the states", "program": "our DFT code", "known_error": "In our tests on 61 crystals, our DFT code and VASP agreed within 0.05 eV on a centre and 1 point on a share nine times in ten, but another choice of orbitals often changes a share by 10 to 60% of itself, and typically moves a centre by 0.1 eV, or by 0.3 for an early metal's d and 0.7 for a metal's p."}, "notes": ["Our DFT code projects the states on free atoms' orbitals, made orthogonal by Löwdin's method, and our own script averages over energy, so counts and shares are approximate.", "A shell's centre is the mean energy of the middle 80% of its filled states, over all its element's atoms, and its marks are the means around their 10% and 90% points. Its count includes its share of the bonds, so a formally empty shell has one too.", "Energies are from the valence-band top, and states are counted down to −17 eV. A shell may have gaps between its marks, so its centre is a mean and needn't be a level. Weight in a distant band can pull a mark far out, and the centre too.", "The shares of the highest filled and the lowest empty state are means over any states that are degenerate with them. Those within 0.3 eV can differ, since a flatter band nearby can outweigh that state.", "The rest of the states lies in shells that aren't named, such as most elements' outer s, or in no orbital, as between the atoms. At the lowest empty state it is so large that the named shells are a poor description. Most metals' empty p shells aren't projected on, so their neighbours' counts and shares take in part of that weight.", "The empty d shell of Ca is projected on for the shares, and not for the counts.", "The d shell of Ca is wide enough to take in part of the neighbours' states, so its weight in the filled states can be too high.", "These states are calculated without spin–orbit coupling, which would split At 6p and Bi 6p, and could mix or swap the make-up of the band edges.", "The remaining notes are on the crystal's structure and ground state.", "Nearly all the compounds of At from which the hull is built are copies of like elements' compounds, so a missing competing phase is likelier than usual.", "Spin–orbit coupling, left out unless a result names it, is strong in At. In our r²SCAN tests it raised four astatides' formation energies by 0.2 eV per At atom, lowered KAtF₄'s by as much, and narrowed the astatides' gaps by up to 0.9 eV.", "The ground state's two gaps alone don't show whether spin–orbit coupling has inverted the bands.", "Without spin–orbit coupling, the gap in r²SCAN+rVV10 of a compound of Pb, Bi or Po can be far wider than the real one, as it is in PbTe and Bi₂Te₃.", "With spin–orbit coupling a gap in r²SCAN+rVV10 is usually too narrow, unless the bands are inverted, so it needn't be nearer the real one than the gap without."], "values": {"filled_shells": {"Bi 6s": {"electrons_per_atom": 1.8, "centre_eV": -10.2, "lower_mark_eV": -10.5, "upper_mark_eV": -9.5}, "Bi 6p": {"electrons_per_atom": 4.9, "centre_eV": -1.62, "lower_mark_eV": -2.9, "upper_mark_eV": -0.6}, "At 6p": {"electrons_per_atom": 5.6, "centre_eV": -4.68, "lower_mark_eV": null, "upper_mark_eV": -3.2}}, "shares_within_0.3_eV_of_the_valence_band_top_percent": {"Bi 6p": 73, "Ca 3d": 22, "At 6p": 2, "the rest": 3}, "shares_within_0.3_eV_of_the_conduction_band_bottom_percent": {"Ca 3d": 73, "Bi 6p": 2, "Bi 6s": 1, "the rest": 23}, "shares_of_the_highest_filled_state_percent": {"Bi 6p": 78, "Ca 3d": 17, "At 6p": 3, "the rest": 3}, "shares_of_the_lowest_empty_state_percent": {"Ca 3d": 26, "Bi 6s": 20, "the rest": 54}}, "structure": {"cell": {"a": 9.665, "c": 9.644}, "sites": [["Ca", "8g", 0.0761, 0.1628, 0.3001], ["Ca", "8g", 0.0763, 0.3154, 0.931], ["Bi", "2a", 0, 0, 0], ["Bi", "8g", 0.1326, 0.2493, 0.616], ["At", "2c", 0, 0.5, 0.25]], "relaxed_in": "r²SCAN+rVV10", "starting_structure": "a guess, made by putting other elements into another crystal's structure, with its cell estimated from like compounds, by learned potentials and a fit to DFT's volumes"}, "ground_state": {"method": "r²SCAN+rVV10", "program": "our DFT code", "energy_above_hull_meV_per_atom": 0, "magnetic_order": "none"}, "notes_on_the_results": {"notes": ["Part of At 6p lies far down, among the s bands, which pull its lower mark down to −4.8 eV, so that isn't given as a value."]}, "run_times": {"this_property": ["Our DFT code, r²SCAN+rVV10 single point with density of states, 2 runs (14 atoms, 4×4×4 k-mesh, 8×8×8 k-mesh for the density of states): 63 to 96 s each on 16 vCPUs (Intel Xeon).", "Of these, the runs added for the analysis of the shells (methods run: r²SCAN+rVV10) used 26 vCPU-minutes.", "Of these, the runs added for the analysis of the band edges (methods run: r²SCAN+rVV10) used 17 vCPU-minutes.", "A calculation may also rest on runs that weren't added for it."]}}